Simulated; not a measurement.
{"property": "binding energies and charge levels of a defect pair", "host": "β-Ga₂O₃", "formula": "Ga2O3", "space_group": "C2/m", "defect": "Be on a site of Ga next to Si on a site of Ga", "symbol": "Be_Ga–Si_Ga", "method": "The defects' values and the gaps are calculated by DFT, and not measured. The main ones are the hybrid HSE06's, with PBE0's and r²SCAN's beside them where those were obtained. The program is the DFT code, a plane-wave PAW code, at 420 eV, with one mean-value k-point in each supercell. In every functional the cell is held at r²SCAN's lattice, and the host's sites and the distances between them are r²SCAN's. At each charge r²SCAN relaxed many starts in the small cell (sites, bonds made or broken, spins and random moves), and the best of those in the main cell. HSE06 then relaxed the best few at the charges that might be stable, with further starts where a carrier might settle on one atom. PBE0, whose gap is wider, relaxed HSE06's lowest states again. Charged cells have Kumagai and Oba's correction (Phys. Rev. B 89, 195205), by our own code, with the static permittivity. Band edges are the perfect crystal's in the same functional, a hybrid's from a coarse mesh plus r²SCAN's change to a fine one, and they aren't shifted to the measured gap. As a check of the size, r²SCAN's lowest structures were relaxed again in the large cell. There is no spin–orbit coupling, dispersion term or vibrational energy. Each run's spin is collinear and fixed. Open shells with no net spin were tried only on dangling bonds in a covalent crystal, or where some moments had turned over by themselves. Holes on separate anions were mostly tried only with parallel spins, so their net spin is undecided.", "known_error": "Against 60 measured levels of pairs, most of them in Si and none a deep one in an oxide, this method's HSE06 missed by 0.09 eV on average and by at most 0.42, so close levels or spins may be in the wrong order, and 14 of the 60 came out metastable or at or beyond a band's edge. Against 18 measured binding energies HSE06 missed by 0.21 eV on average and by at most 0.74, nearly always binding too strongly. Other functionals' values weren't checked against measurements. Levels in wide-gap oxides and nitrides are probably less sure, since they move with the share of exact exchange. The large cell moved about 95% of r²SCAN's levels and bindings by 0.09 eV or less, though it tends to move a layered host's further. Searching 61 defects again, with three times the random moves, found a lower state in HSE06 for 5 of them, by 0.2 to 0.5 eV, and at 7 of 183 stable charges.", "definitions": "The two parts are nearest neighbours of their kinds of site, and an interstitial lies beside its partner or on an atom beside it. A binding energy is the separate parts' energy less the pair's, so it's positive where they attract. At a fixed charge the parts share it in the cheapest way that their counted states allow, which may leave a hole (h⁺) or an electron (e⁻) to the crystal. At a given Fermi level each has its own stable charge, and electrons come and go at that level. A neutral defect is the lowest of its neutral state and its charged ones with their carriers given to the crystal, at the band's edge or self-trapped. Each charge has the lowest sites, shape and spin that were found for it, so a level may join states on unlike sites. Levels are thermodynamic. Stable charges, structures and unlabelled values are HSE06's. A level at or just beyond an edge is of a localised state, and may lie inside the real gap, above all where HSE06's is too narrow. Another functional's values are for the same charges, from its own valence band, and may lie outside its own gap. They're left out where no such state was obtained in it, or its lowest isn't counted. A state isn't counted if a carrier has over 30% of its weight spread on the far half of the atoms, so shallow, hydrogen-like levels are missing, and such a donor or acceptor shows as charged across the gap. Nor is one in which the host breaks down at an extreme charge, by joining its anions with more holes than the parts bring or by further atoms leaving their sites, though most that have a milder charge's shape do count, as do most pairs with v_O at +2. Such states weren't searched in full. A state's energy is its cell's less the perfect cell's, with its electrons exchanged at the valence band's top and no reservoir for its atoms. Its nearest atoms are in Å from its middle. An atom's moment is the spin in its share of the cell, which can be a neighbour's dangling bond's. A small v is a vacancy.", "notes_with_values_in_HSE06_unless_they_name_another_method": ["Some of these results are doubtful; see the notes after them."], "band_gap_eV": {"HSE06": 4.18, "PBE0": 4.9, "r2SCAN": 3.03}, "binding_energies": {"at_fixed_charge": [{"reaction": "Be_Ga(0) + Si_Ga(+1) → Be_Ga–Si_Ga(+1)", "binding_eV": {"HSE06": -0.02, "PBE0": -0.02, "r2SCAN": 0.02, "r2SCAN_in_the_large_cell": 0.05}}, {"reaction": "Be_Ga(-1) + Si_Ga(+1) → Be_Ga–Si_Ga(0)", "binding_eV": {"HSE06": 0.35, "PBE0": 0.35, "r2SCAN": 0.36, "r2SCAN_in_the_large_cell": 0.36}}], "by_fermi_level_in_HSE06": [{"fermi_level": "the host's own trapped hole's", "reaction": "Be_Ga(+1) + Si_Ga(+1) + e⁻ → Be_Ga–Si_Ga(+1)", "doubt": "Undecided, since in HSE06 it would move by -0.4 eV with the rearranged states that aren't counted.", "binding_eV": {"HSE06": -0.34}}, {"fermi_level": "mid-gap", "reaction": "Be_Ga(-1) + Si_Ga(+1) → Be_Ga–Si_Ga(0)", "binding_eV": {"HSE06": 0.35}}, {"fermi_level": "the conduction band's bottom", "reaction": "Be_Ga(-1) + Si_Ga(+1) → Be_Ga–Si_Ga(0)", "binding_eV": {"HSE06": 0.35}}], "between_neutral_defects_in_HSE06": {"binding_eV": {"HSE06": 3.34}, "with_their_carriers_in_the_crystal": ["Si_Ga(+1)"]}, "further_apart_in_r2SCAN": {"charge": 0, "about": "Some pairings beyond nearest neighbours, on the nearest pair's kinds of site, each relaxed once at its spin, with no search. A negative energy means that it's bound more strongly.", "pairings": [{"sites_apart_Å": 4.34, "energy_above_the_nearest_pair_eV": {"r2SCAN": 0.04}}]}}, "stable_charges_in_HSE06": [1, 0], "charge_transition_levels": [{"transition": "(+1/0)", "above_valence_band_eV": {"HSE06": 0.82, "PBE0": 1.21, "r2SCAN": 0.05, "r2SCAN_in_the_large_cell": 0.07}, "below_conduction_band_in_HSE06_eV": 3.36}], "parts_alone": {"Be_Ga": {"stable_charges_in_HSE06": [1, 0, -1], "charge_transition_levels": [{"transition": "(+1/0)", "above_valence_band_eV": {"HSE06": 0.55, "PBE0": 0.94, "r2SCAN": -0.1, "r2SCAN_in_the_large_cell": -0.08}, "below_conduction_band_in_HSE06_eV": 3.63}, {"transition": "(0/-1)", "above_valence_band_eV": {"HSE06": 1.2, "PBE0": 1.59, "r2SCAN": 0.4, "r2SCAN_in_the_large_cell": 0.39}, "below_conduction_band_in_HSE06_eV": 2.99}]}, "Si_Ga": {"stable_charges_in_HSE06": [1], "charge_transition_levels": []}}, "states": [{"method": "HSE06", "charge": 1, "stable_for_fermi_levels_eV": [0.0, 0.82], "net_spin_μB": 1, "structure": "One Be lies 0.36 Å from a 4-fold site of Ga, with 4 O at 1.59 to 2.04 Å. One Si lies on a 4-fold site of Ga, with 4 O at 1.64 to 1.65 Å. Those two atoms are 3.77 Å apart. Its largest moments, in μB, are 0.92 on O.", "energy_eV": {"HSE06": 6833.391}, "of_which_Kumagai_Oba_correction_eV": 0.02, "nearest_atoms": ["Be -1.35 0.00 1.31", "Si 1.35 0.00 -1.31", "O -0.50 -1.35 1.27", "O -0.50 1.35 1.27", "O -2.69 0.00 2.26", "O 1.79 0.00 0.26", "O 0.44 1.35 -1.58", "O 0.44 -1.35 -1.59", "O 2.56 -0.01 -2.44", "O -1.81 0.00 -0.68"], "next_state_found": {"method": "HSE06", "higher_by_eV": {"HSE06": 0.09}, "net_spin_μB": 1, "structure": "One Be lies on a 4-fold site of Ga, with 4 O at 1.62 to 1.79 Å. One Si lies on a 4-fold site of Ga, with 4 O at 1.64 to 1.66 Å. Those two atoms are 2.82 Å apart. Its largest moments, in μB, are 0.82 on O."}}, {"method": "HSE06", "charge": 0, "stable_for_fermi_levels_eV": [0.82, 4.18], "net_spin_μB": 0, "structure": "One Be lies on a 4-fold site of Ga, with 4 O at 1.65 to 1.77 Å. One Si lies on a 4-fold site of Ga, with 4 O at 1.64 to 1.67 Å. Those two atoms are 2.92 Å apart.", "energy_eV": {"HSE06": 6834.21}, "of_which_Kumagai_Oba_correction_eV": 0, "nearest_atoms": ["Be 0.00 1.46 0.00", "Si 0.00 -1.46 0.00", "O 0.84 -0.08 0.25", "O -0.43 -1.54 -1.59", "O 0.91 2.80 0.29", "O -0.41 1.46 -1.61", "O -1.24 -1.52 1.11", "O 0.87 -2.86 0.26", "O -1.28 1.47 1.22"], "next_state_found": {"method": "HSE06", "higher_by_eV": {"HSE06": 0.03}, "net_spin_μB": 0, "structure": "One Be lies on a 4-fold site of Ga, with 4 O at 1.64 to 1.84 Å. One Si lies on a 4-fold site of Ga, with 4 O at 1.64 to 1.66 Å. Those two atoms are 3.54 Å apart."}}], "search": {"charges_tried": [-2, -1, 0, 1, 2], "r2SCAN_relaxations_in_the_small_cell": 330, "r2SCAN_relaxations_in_the_main_cell": 19, "HSE06_relaxations": 15}, "host_crystal": {"lattice": "relaxed in r²SCAN", "primitive_cell_Å": ["0.0000 3.0389 0.0000", "-1.3883 0.0000 5.6397", "6.1273 -1.5195 0.0024"], "atoms_Å": ["Ga 0.7000 0.0000 1.6630", "Ga 4.0390 1.5195 3.9792", "Ga 3.9246 0.0000 1.0480", "Ga 0.8144 1.5195 4.5941", "O 1.1667 0.0000 3.4363", "O 3.5723 1.5195 2.2059", "O 2.0360 0.0000 0.3591", "O 2.7030 1.5195 5.2830", "O 5.0319 0.0000 4.2674", "O -0.2929 1.5195 1.3748"], "static_permittivity_in_r2SCAN_xx_yy_zz": [10.2, 10.4, 12.2], "supercells": {"small": {"atoms": 80, "nearest_image_Å": 9.5}, "main": {"atoms": 170, "nearest_image_Å": 12.6, "matrix": [[-2, -2, -1], [-4, 1, 0], [1, -1, -2]], "k_point": [0.23, -0.188, -0.083]}, "large": {"atoms": 340, "nearest_image_Å": 16.3}}}, "notes_on_the_results": {"notes_with_values_in_HSE06_unless_they_name_another_method": ["Be_Ga–Si_Ga(+2) has a state in which atoms of the host have joined or left their sites to take the further holes, which isn't counted. It would lie under the less positive charges for a Fermi level below 0.66 eV.", "Be_Ga(+2) has a state in which atoms of the host have joined or left their sites to take the further holes, which isn't counted. It would lie under the less positive charges for a Fermi level below 0.79 eV.", "In HSE06 the host traps a hole by itself, 0.24 eV from the band's edge, so a further one that a defect holds no more than 0.05 eV deeper isn't counted."]}, "run_times": ["search of many r²SCAN relaxations, four at a time, in the small cell, 8 runs (80 atoms): 773 to 1,211 s each on 16 vCPUs (AMD EPYC).", "r²SCAN relaxation, in the main cell, 21 runs: 52 to 345 s each on 8 vCPUs (AMD EPYC, Intel Xeon).", "HSE06 band edges, in the primitive cell (10 atoms): 16 s on 32 vCPUs (AMD EPYC).", "r²SCAN band edges, in the primitive cell, 2 runs (10 atoms): 4 to 44 s each on 32 vCPUs (AMD EPYC).", "HSE06 relaxation, in the main cell, 16 runs: 7 to 22 s each on one H100.", "r²SCAN relaxation, in the large cell: 58 s on 32 vCPUs (AMD EPYC).", "r²SCAN relaxation, in the large cell, 3 runs: 6 to 22 s each on one H100.", "PBE0 relaxation, in the main cell, 4 runs: 6 to 11 s each on one H100.", "PBE0 band edges, in the primitive cell (10 atoms): 13 s on 32 vCPUs (AMD EPYC)."]}